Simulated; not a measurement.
{"formula": "Cs4In3PuBr12", "space_group": "Im-3m", "property": "electric field gradients and quadrupole couplings", "method": {"name": "r²SCAN+U (U = 1 eV on Pu)", "program": "dft", "known_error": "In our tests on 74 crystals, none a known magnet or with a U, 83 quadrupole couplings lay typically 10% from the measured ones, but small ones can be far off, and in four salts with nearly degenerate d orbitals Fe's Mössbauer splittings were mostly 1.6 to 3 times too large."}, "notes": ["The gradients are for atoms at rest. Vzz is the tensor's principal value of largest size. A coupling is the size of eQVzz/h, for the isotope's tabulated quadrupole moment Q (Stone, IAEA, INDC(NDS)-0833, 2021). A site's number counts its element's sites in the structure's order.", "Spin–orbit coupling is left out, which can move the gradients at and beside In and Pu. In our tests it moved some heavy elements' by next to nothing, and Bi's in Bi₂Se₃ by over half.", "The remaining notes are on the crystal's structure and ground state.", "The ground state's moments on plutonium are the spins alone, without the orbital moments that spin–orbit coupling brings. The real moments on plutonium, and their order, may be quite different, and in many such metals they vanish.", "r²SCAN+U can choose the wrong magnetic order, or give one to a crystal that really has none."], "caution": "Some of these results are doubtful; see the notes after them.", "structure": {"cell": {"a": 11.623}, "sites": [["Cs", "8c", 0.25, 0.25, 0.25], ["In", "6b", 0, 0.5, 0.5], ["Pu", "2a", 0, 0, 0], ["Br", "12d", 0.25, 0, 0.5], ["Br", "12e", 0.2444, 0, 0]], "relaxed_in": "r²SCAN+U (U = 1 eV on Pu)", "starting_structure": "a calculated one from the Alexandria database"}, "values": {"sites": {"Cs": {"Vzz_1e21_V_per_m2": 1.26, "asymmetry": 0.03, "isotope": "133Cs", "quadrupole_coupling_size_MHz": 0.105, "highest_NQR_line_MHz": 0.022}, "In": {"Vzz_1e21_V_per_m2": 6.56, "asymmetry": 0.01, "isotope": "115In", "quadrupole_coupling_size_MHz": 123, "highest_NQR_line_MHz": 20.4}, "Pu": {"Vzz_1e21_V_per_m2": null}, "Br1": {"Vzz_1e21_V_per_m2": 28.0, "asymmetry": 0.0, "Vzz_axis": "along ⟨100⟩ (towards a neighbouring In)", "isotope": "79Br", "quadrupole_coupling_size_MHz": 209, "highest_NQR_line_MHz": 104}, "Br2": {"Vzz_1e21_V_per_m2": 13.0, "asymmetry": 0.02, "Vzz_axis": "along ⟨100⟩ (along its bonds to In and Pu)", "isotope": "79Br", "quadrupole_coupling_size_MHz": 96.8, "highest_NQR_line_MHz": 48.4}}}, "ground_state": {"method": "r²SCAN+U", "program": "dft", "energy_above_hull_meV_per_atom": 48, "magnetic_order": "antiferromagnetic", "kind_of_order_is_decided_in_this_method": false}, "notes_on_the_results": {"notes": ["In 10²¹ V/m², Vzz comes out as +5.11 (asymmetry 0.05) at Pu. That isn't given as a value, since the f shell may be partly filled, and this calculation can't be relied on for which of its orbitals are filled.", "By Löwdin's projections, Br1's p orbital along the axis of Vzz holds 1.61 electrons, and the two across it 1.89 each on average; Br2's p orbital along the axis of Vzz holds 1.68 electrons, and the two across it 1.84 each on average. These counts move charge from anions to cations, so they compare only between sites with like neighbours, and to about 0.03 electron. In our tests such counts followed large changes of a gradient, but not always those of about 10%.", "At Cs and In, a coarser mesh of k-points may change the gradient by up to a quarter, or by 0.04 × 10²¹ V/m² where it is small.", "The gradients are those of the magnetic state, whose order, uneven filling of the orbitals or slight distortion can give a site a gradient or an asymmetry that the structure's symmetry forbids. Where it makes a site's atoms differ, the largest is given. Vzz runs from +26.6 to +28.0 at Br1, from +11.3 to +13.0 at Br2 and from +6.30 to +6.56 at In. An NQR line leaves out the hyperfine field of that order, which would split it.", "The remaining notes are on the crystal's structure and ground state.", "The magnetic order is undecided, since the lowest states are too close to rank with confidence.", "An order of the f orbitals shifts atoms by up to 0.02 Å, which is averaged out in the structure that is given.", "The electrons with a U may settle in several states, and this is the lowest that a search found in this cell.", "The crystal comes out as a metal with its U, which suits insulators: a U favours moments, and an order of charges or orbitals that would open a gap can be missed."]}, "run_times": {"this_property": ["r²SCAN+U single point with electric field gradients, 2 runs (40 atoms, spin-polarised): 3.0 min (32 k-points) and 5.0 min (96 k-points) on 16 vCPUs (Intel Xeon).", "r²SCAN+U single point (40 atoms, 96 k-points, spin-polarised): 15 min on 16 vCPUs (Intel Xeon).", "Together these used 6.2 vCPU-hours."]}}